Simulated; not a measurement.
{"formula": "Sr2Nb2O7", "space_group": "Cmc2_1", "property": "barrier to an ion's migration", "of": {"ion": "Sr", "charge": 2, "mechanism": "vacancy", "path": "the easiest that leads in all three directions"}, "method": {"name": "r²SCAN in a supercell, on paths from nudged elastic bands in the learned potential PET-MAD", "program": "The DFT code, with UPET 0.3.1 and ASE 3.30 for the paths", "known_error": "For doubly charged ions in crystals without moments we have compared only four barriers with measurements, which plain r²SCAN missed by 0.1 to 0.3 eV, three of them too low; the highest of those barriers is about 2.7 eV."}, "notes": ["The barrier is the least energy, above the lowest form of one isolated vacancy, at which the hops that were found join into one network in three directions. The energy to make the vacancy, its binding to other defects, and zero-point motion are left out.", "The supercell has 88 atoms and repeats every 9.8 Å, with the crystal's lattice held. The vacancy is made by removing Sr²⁺, against a uniform background charge, so no polaron goes with it.", "The potential's own values come from structures that the learned potential PET-MAD relaxed and DFT didn't. The potential was trained on r²SCAN, and has no notion of charge.", "An element's sites are numbered in the order in which the structure lists them.", "Fixed settings of the search for hops, unless a run says otherwise: BFGS relaxes the defect's forms to 0.015 eV/Å or for 150 steps, whichever comes first. A band starts with 5 to 9 images between its ends, and has springs of 1 eV/Å² and the improved tangent. FIRE moves it to 0.3 eV/Å or for 25 steps, and then, with its top image climbing and looser limits for the others, to 0.04 eV/Å or for 80 steps. A band that passes a resting place is split there. A top image that hasn't settled is then moved on its own, by BFGS. A hop is given up if its ends relax to other places, if over 0.12 eV/Å is left on its top image, or if an atom jumps over 2.2 Å between images. In a larger cell BFGS relaxes each form and saddle to 0.01 eV/Å or for 110 steps, with a saddle kept from moving along its band. Any band still running 120 minutes into the search is stopped, and so is any relaxation at 180 minutes.", "Fixed settings of DFT's correction of a hop: it takes up to 10 quasi-Newton steps, which start from the potential's force constants and move no atom over 0.2 Å. They end once the next is predicted to change the energy by under 0.02 eV, or 0.06 after the last that is allowed, and that change is added. A saddle whose first forces reach 0.15 eV/Å (rms) is also tested by a step off it, if any step is left.", "The remaining notes are on the crystal's structure and ground state.", "In a wide-gap oxide of Ti, V, Nb, Ta, Mo or W, the gap in r²SCAN is typically 0 to 15% below the measured edge of absorption, by our tests."], "caution": "Some of these results are doubtful; see the notes after them.", "structure": {"cell": {"a": 3.961, "b": 26.878, "c": 5.736}, "sites": [["Sr", "4a", 0, 0.0515, 0], ["Sr", "4a", 0, 0.2078, 0.4339], ["Nb", "4a", 0, 0.3383, 0.4677], ["Nb", "4a", 0, 0.4418, 0.9989], ["O", "4a", 0, 0.0486, 0.5266], ["O", "4a", 0, 0.1508, 0.0029], ["O", "4a", 0, 0.2855, 0.6798], ["O", "4a", 0, 0.3001, 0.2057], ["O", "4a", 0, 0.3895, 0.7949], ["O", "4a", 0, 0.4073, 0.3028], ["O", "4a", 0, 0.4923, 0.7522]], "relaxed_in": "r²SCAN", "starting_structure": "a measured one from the Crystallography Open Database"}, "values": {"barrier_in_all_three_directions_eV": 3.16, "hops_calculated_in_DFT": [{"between": "Sr1 and Sr1", "length_Å": 3.99, "direction": "in the bc plane", "saddle_above_the_lowest_form_eV": 2.77}, {"between": "Sr2 and Sr2", "length_Å": 4.16, "saddle_above_the_lowest_form_eV": 3.05}, {"between": "Sr1 and Sr2", "length_Å": 5.31, "direction": "in the bc plane", "saddle_above_the_lowest_form_eV": 3.16}, {"between": "Sr1 and Sr2", "length_Å": 4.88, "direction": "in the bc plane", "saddle_above_the_lowest_form_eV": 3.42}], "neighbours_of_the_moving_ion": {"at_the_limiting_saddle": "6 O at 2.50 to 2.65 Å, 1 more O at 3.06 Å and 4 Nb at 3.20 to 3.34 Å", "nearest_other_atom_there": "O at 3.50 Å", "nearest_O_when_it_is_on_its_lattice_site": "6 at 2.47 to 2.80 Å"}, "by_the_learned_potential_alone": {"barrier_in_all_three_directions_without_size_correction_eV": 2.94, "energies_along_the_limiting_hop_without_size_correction_eV": [0.11, 0.27, 0.4, 0.81, 1.2, 2.04, 2.94, 2.13, 1.4, 0.94, 0.71], "limiting_hop_bows_by_Å": 0.2}}, "ground_state": {"method": "r²SCAN", "program": "dft", "energy_above_hull_meV_per_atom": 0, "magnetic_order": "none"}, "notes_on_the_results": {"notes": ["In PET-MAD the perfect supercell is slightly unstable: relaxed from small random shifts, its atoms end up to 0.28 Å from their sites, and its energy falls by 1.3 meV per atom, or 0.11 eV in all. The hops are those of the distorted supercell, with one of each kind standing for the rest, though sites that should be alike differ by 0.11 eV.", "As the potential relaxes it in this supercell, without DFT, the vacancy is lowest at Sr1. It is 0.70 eV higher at Sr2.", "The barrier isn't corrected for the strain between the defect and its periodic copies, which is often worth 0.1 eV. The potential's correction, from a cell of 264 atoms (15.8 Å), wasn't applied, since its energies, on structures that it relaxed and DFT didn't, shift there against each other by up to 1.27 eV, which is more than strain would explain, so the cell's size may matter more than usual. By a sum over point charges, the charge's interaction with its copies makes the barrier too low by about 3.2 eV divided by the static permittivity, which wasn't calculated.", "On the potential's vacancy and saddle, r²SCAN found forces of 0.09 eV/Å (rms). Relaxing them in r²SCAN moved atoms by up to 0.08 Å. That took 1 step for the vacancy and 1 step for the saddle.", "The easiest path, which crosses the crystal along c, takes 3.06 eV with a size correction, by a calculation that rests partly on structures which only the potential relaxed.", "In the supercell the potential has 2.58 eV for the saddle that limits its own easiest path, and on the same structures, with no atom moved, a second potential, PET-OMat, has 2.77 eV.", "The search follows a limited number of forms and hops, and can miss a lower path. Of 10 candidate hops, 6 were followed to a saddle."]}, "run_times": {"this_property": ["The learned potential PET-MAD, relaxations and nudged elastic bands for a vacancy's hops (87 atoms, at least 6 paths, minima and saddles relaxed again with 263 atoms): 23 min on 16 vCPUs (Intel Xeon).", "The learned potential PET-MAD, finite-difference Hessian to precondition DFT's steps, 5 runs (87 atoms): 73 s to 2.0 min each on 4 vCPUs, summing to 8.8 min.", "r²SCAN single point, 10 runs (87 atoms, 1 k-point, charged cell): 17 to 50 s each on 4 vCPUs, summing to 4.8 min.", "Together these used 7.2 vCPU-hours."]}}